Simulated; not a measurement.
{"formula": "CaSnF6", "space_group": "Fm-3m", "property": "point defect", "of": {"defect": "F vacancy"}, "method": {"name": "r²SCAN supercell at one k-point, searched from several starting structures in PBEsol, corrected for its size, and set against HSE06's band edges", "program": "VASP 6.6.1, with our DFT code for the band edges and the permittivity, and pydefect 0.10.1 for the correction", "known_error": "Seven anion vacancies' levels were 0.6 eV from measured ones on average; formation energies were 0.5 eV off for Schottky and Frenkel pairs, nearly all in halides, and a like calculation of neutral oxygen vacancies was 0.8 eV off."}, "notes": ["Charges from +1 to −1 were calculated, in a supercell of 48 atoms whose images lie 10.3 Å apart. There, at one mean-value k-point, away from Γ, VASP relaxed seven defect structures with PBEsol, and then, with r²SCAN, the best at each charge that the defect held. A relaxation stops, often at its first step in the second functional, once it is predicted to gain under 4 meV more in the first or 8 meV in the second, and that gain is counted. One that runs out of steps may have up to 50 meV left. The size correction (after Kumagai and Oba) uses a static permittivity of 4.4.", "The remaining notes are on the crystal's structure and ground state.", "The gap of a halide in r²SCAN is typically 25 to 35% too narrow, by our tests."], "caution": "Some of these results are doubtful; see the notes after them.", "values": {"host_band_gap_eV": 8.1, "stable_charges": [1, 0, -1], "transition_levels": [{"charges": "+1/0", "above_valence_band_eV": 5.14, "below_conduction_band_eV": 2.96}, {"charges": "0/-1", "above_valence_band_eV": 6.23, "below_conduction_band_eV": 1.86}], "formation_energy_with_fermi_level_at_valence_band_top_eV": {"+1": -3.25, "0": 1.88, "-1": 8.12}, "formation_energy_with_fermi_level_in_mid_gap_eV": 0.8, "growth_for_these_energies": {"favours_the_defect": "most", "chemical_potentials_from_elements_at_0_K_eV": {"F": -3.28}, "in_equilibrium_with": ["solid CaF₂ from the Materials Project", "solid CaSn₂F₆ from the Materials Project"]}, "opposite_growth": {"chemical_potentials_from_elements_at_0_K_eV": {"F": -1.09}, "in_equilibrium_with": ["F₂ gas at 1000 K and 1 bar"], "adds_to_formation_energy_eV": 2.19}, "unpaired_electrons": {"+1": 0, "0": 1, "-1": 0}, "capture_of_a_carrier": {"charge_before": 0, "captures": "hole", "zero_phonon_line_eV": 5.14, "relaxation_energy_eV": 2.29, "mean_phonon_energy_meV": 47, "huang_rhys_factor": 48.8, "classical_barrier_to_nonradiative_capture_eV": 0.88, "emission_peak_if_radiative_eV": 2.84, "emission_width_at_300_K_eV": 0.91}}, "structure": {"cell": {"a": 8.427}, "sites": [["Ca", "4a", 0, 0, 0], ["Sn", "4b", 0.5, 0.5, 0.5], ["F", "24e", 0.2664, 0, 0]], "relaxed_in": "r²SCAN", "starting_structure": "a calculated one from the Materials Project"}, "ground_state": {"method": "r²SCAN", "program": "our DFT code", "energy_above_hull_meV_per_atom": 0, "magnetic_order": "none"}, "notes_on_the_results": {"notes": ["Aligned by the mean electrostatic potential, HSE06's valence-band top lies 1.12 eV below r²SCAN's, and its conduction-band bottom 0.28 eV above r²SCAN's, whose gap is 6.69 eV with the supercell's settings. These values leave out spin–orbit coupling, which hardly changes the ground state's gap. Unless it is said below, a deep level stays put while those edges move, so its depth changes by that edge's shift.", "At a charge of +1, its nearest Sn (at first 1.97 Å away) moves about 0.15 Å outwards, and its nearest Ca (at first 2.25 Å away) moves about 0.1 Å outwards. At a charge of 0, with one unpaired electron and 56% of the atoms' spin on one Sn, its nearest Sn (at first 1.97 Å away) moves about 0.15 Å inwards, and its nearest Ca (at first 2.25 Å away) moves about 0.15 Å outwards. At a charge of −1, its nearest Sn (at first 1.97 Å away) moves about 0.5 Å inwards, and its nearest Ca (at first 2.25 Å away) moves about 0.05 Å outwards.", "At a charge of 0 the defect can capture a hole from the valence-band top, which frees 5.14 eV. The atoms then move, by 5.0 amu^½ Å in mass-weighted distance, and give 2.29 eV to phonons, so the emission peaks at 2.84 eV. Of that relaxation, 0.60 eV is the correction for the cell's size, mostly for the ions' polarisation beyond it. The motion and its forces are only those within the cell. By the forces that set off that motion, the phonons' mean energy is 47 meV, and so the Huang–Rhys factor is 49. That makes the band 0.77 eV wide at half its height in the cold, and 0.91 eV at 300 K. The two states' parabolas cross 0.88 eV up, which is the classical barrier to capture without light. Any error in HSE06's gap passes into these energies. Stiff modes rule the phonons' mean energy, so the Huang–Rhys factor is a lower bound. The hole is taken from its band's edge, though by this method it first traps itself in this crystal, by 1.73 eV, which would lower the zero-phonon line by as much. In our tests in GaN, this method's emission peaks were 0.15 to 0.9 eV too low.", "F₂ is taken as no richer than at 1000 K and 1 bar, and all else is at 0 K. With the Fermi level less than 3.25 eV above the valence-band top its energy is below zero, so it would form until it had pushed the Fermi level back.", "HSE06 often makes so wide a gap too narrow, by a few tenths of an eV or, in the widest, by over 2 eV, so levels may lie further from one edge or both than is given, and one just inside the true gap may be missed. The edges' error also passes into the formation energies of charged states, and of those with a shallow or localised carrier.", "Another form of this crystal is 2 meV per atom lower, so this one may be unstable to a distortion that this supercell can't hold."]}, "run_times": {"this_property": ["Our DFT code, HSE06 single point (8 atoms, 4×4×4 k-mesh): 12 s on 16 vCPUs (AMD EPYC).", "Our DFT code, r²SCAN single point with band energies (8 atoms, 5×5×5 k-mesh, bands at 4 k-points): 5 s on 4 vCPUs (AMD EPYC).", "Our DFT code, r²SCAN DFPT Γ-point phonons, permittivity and Born charges with their ground state (8 atoms, 4×4×4 k-mesh, further k-points of its own for the field's response): 27 s on 4 vCPUs (AMD EPYC).", "pydefect, finite-size charge corrections, 8 runs: 2 to 3 s each on 4 vCPUs, summing to 18 s.", "Its runs, timed or not, include those on the perfect crystal, and any on an element, but not those behind its hull of competing phases."]}}